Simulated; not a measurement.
{"material": "amorphous SiO₂/largely crystalline HfO₂ with an oxide layer of 50% Ba and 50% W", "family": "dipole layers between amorphous silica and largely crystalline hafnia", "design": {"dopant": "Ba", "codopant": "W", "share": 50}, "added_cations_1e14_per_cm2": {"Ba": 3.63, "W": 3.63}, "method": "Learned potentials made this structure. NEP89 quenched the two films, and PET-MAD relaxed them, and then, with every mass set to 25 u, melted the middle of the stack at 5000 K, held it at 3200 K for 4.5 ps, cooled it to 1400 K in 9 ps and then to 100 K, and relaxed it. r²SCAN at 500 eV (PAW, Γ point, dipole correction) then relaxed it for up to 12 steps, towards 0.12 eV/Å. Atoms tagged 0 stayed where the potentials put them, and those tagged 2 moved as one body. The undoped stacks' and crystalline oxides' values were calculated beforehand in the DFT code, with the same PAW files. A threshold shift is the vacuum step of a blank, which is the same stack with a layer of HfO₂, less this stack's.", "check_against_measurements": "This method missed its check: for six elements, differences between mean shifts were 0.32 V off, where 0.25 was allowed and predicting no change gives 0.44. That supports a large change's direction, and not its size. The other quantities are unchecked. No measured shift was compared for Ba. No measured shift was compared for W.", "limits": "There is no silicon channel, gate metal or fixed charge, and the layer was put at the interface by hand. The potentials have no explicit long-range electrostatics. PET-MAD's energies favour large dipoles more than r²SCAN's do, so it probably exaggerates differences between layers. The slab's free faces can set its gap. The melt's height is fixed by an assumed volume for each oxide, which the added thickness mostly repeats.", "note": "This is one small glass. Its step scatters from glass to glass by 0.6 to 1.2 V, depending on the layer, so only the mean of many is a prediction. A state's shares are as the DFT code divides it among the atoms, and another division would give other shares.", "zero_of_the_shifts": "The blank only adds HfO₂ to HfO₂, which should shift nothing, yet its vacuum step lies 0.26 ± 0.05 V from that of the stack with no layer, for an unknown cause. So the zero of these shifts is unsure by about that much, and those from the blank were mostly more negative than the measured ones.", "threshold_shift_of_all_cells_V": {"mean": -0.804, "standard_error": 0.086, "cells": 128, "mean_from_the_stack_with_no_layer": -0.54}, "r2SCAN": {"vacuum_step_hafnia_less_silica_eV": -0.227, "slab_gap_eV": 2.363, "highest_filled_state_shares": {"Si": 0.0, "O": 0.95, "Hf": 0.05, "Ba": 0.0, "W": 0.0}, "lowest_empty_state_shares": {"Si": 0.01, "O": 0.37, "Hf": 0.0, "Ba": 0.01, "W": 0.61}, "threshold_shift_V": -2.078, "largest_force_left_eV_per_angstrom": 0.113, "dopants": {"Ba": {"effective_coordination_number": 5.06, "oxygen_bond_angstrom": 2.724, "share_of_its_oxygens_on_Si": 0.61, "share_of_its_oxygens_on_Hf": 0.26}, "W": {"effective_coordination_number": 4.37, "oxygen_bond_angstrom": 1.831, "share_of_its_oxygens_on_Si": 0.22, "share_of_its_oxygens_on_Hf": 0.44}}, "Si_O_Si_bridges": 43, "oxygens_on_one_Si": 10, "O_O_bonds": 0}, "structure_from_the_learned_potentials": {"cell_angstrom": [10.5, 10.5, 30.0], "elements": "Si O Si Si Si O O Si O O Si O O O O O Si O Si O O O O Si O Si Si O O O O Si O O O Si Si Si O O O Si Si Si Si O Si O O O O O O Si O O Si O O O O O O O O O Si O O Si O O Hf Hf O O O O Hf O Hf O O O O O O O Hf O O O O Hf Hf O O O Hf Hf O O Hf Hf O O O Hf O O O O O O O Hf Hf O Hf O O O O O O O O Hf O Hf O Hf Hf O O Hf O Hf O Hf O Hf Hf O O Ba Ba W O O O O O O O O O O O O W Ba O W W O Ba O", "tags": "000101000001100001110101011000110100001110110110101011000011010011101011212221211122111211212222122122212211221122212211112211121211211221221111111111111111111111111111", "positions_angstrom": [[4.517, 4.554, 6.126], [3.075, 4.313, 6.819], [4.161, 9.939, 6.143], [4.285, 5.294, 10.169], [8.043, 7.101, 6.208], [4.238, 0.669, 10.255], [4.951, 3.144, 5.469], [3.866, 0.668, 8.624], [1.1, 3.578, 8.486], [8.564, 9.489, 8.574], [5.426, 1.963, 6.486], [9.95, 0.499, 10.325], [10.283, 2.015, 12.473], [9.339, 2.092, 8.214], [1.422, 2.11, 6.378], [8.844, 5.83, 5.612], [1.598, 0.598, 6.959], [3.546, 8.411, 11.328], [3.489, 1.113, 11.682], [7.237, 0.166, 10.577], [9.036, 8.365, 6.27], [4.804, 4.04, 14.103], [6.899, 2.22, 7.052], [1.29, 5.295, 13.172], [2.257, 0.732, 8.438], [4.726, 3.029, 15.358], [8.617, 10.032, 10.113], [7.51, 6.721, 7.706], [4.508, 1.939, 7.84], [8.569, 0.456, 6.317], [2.941, 6.209, 9.996], [10.32, 8.441, 11.828], [5.689, 4.797, 7.233], [6.089, 2.23, 15.573], [2.621, 10.382, 5.924], [6.006, 6.187, 8.005], [9.541, 4.578, 6.328], [8.461, 1.982, 6.833], [4.355, 3.848, 9.61], [5.65, 6.137, 9.596], [8.893, 8.695, 11.068], [9.264, 9.726, 7.107], [3.944, 4.013, 12.756], [2.427, 7.325, 11.094], [1.624, 3.633, 6.933], [1.927, 1.138, 11.355], [0.383, 0.758, 11.634], [5.227, 0.574, 5.671], [4.601, 3.824, 16.751], [0.638, 4.596, 6.068], [10.449, 4.671, 12.521], [5.017, 7.252, 7.284], [0.318, 9.871, 12.45], [3.302, 0.415, 14.672], [9.304, 4.631, 7.961], [4.519, 5.859, 5.135], [5.155, 7.275, 5.658], [0.322, 10.137, 7.152], [4.609, 7.214, 16.514], [3.454, 1.981, 15.126], [6.736, 7.377, 5.274], [2.382, 4.09, 13.182], [4.384, 8.617, 5.236], [4.37, 9.854, 7.782], [2.064, 6.5, 12.463], [9.589, 3.543, 10.37], [9.545, 3.431, 12.007], [8.979, 3.137, 5.811], [0.91, 7.905, 10.752], [10.008, 3.449, 8.846], [4.161, 2.55, 12.036], [8.053, 3.331, 12.498], [3.693, 2.917, 23.345], [3.58, 0.797, 17.947], [8.936, 1.506, 22.86], [3.695, 1.545, 24.819], [1.946, 4.035, 23.043], [2.327, 2.233, 18.305], [0.194, 2.921, 23.34], [1.03, 0.233, 20.403], [5.416, 1.883, 20.49], [0.084, 2.66, 21.241], [5.442, 1.507, 22.859], [3.691, 6.805, 24.79], [5.634, 3.769, 19.441], [7.6, 5.415, 20.94], [10.118, 5.414, 20.702], [1.948, 9.292, 23.031], [8.844, 3.785, 20.63], [3.62, 5.612, 21.156], [7.194, 4.366, 24.864], [8.811, 1.543, 19.798], [3.69, 4.363, 24.865], [0.197, 8.175, 23.311], [5.442, 5.513, 24.429], [8.942, 4.032, 23.048], [6.626, 9.059, 17.769], [3.7, 9.601, 24.849], [8.947, 0.251, 24.437], [1.686, 5.988, 20.824], [5.442, 4.033, 23.053], [0.196, 4.365, 24.858], [7.196, 8.172, 23.315], [6.469, 3.147, 17.575], [0.193, 6.805, 24.783], [5.439, 6.76, 22.837], [3.722, 8.587, 21.108], [2.012, 2.326, 20.295], [5.451, 9.29, 23.034], [1.946, 6.765, 22.833], [4.107, 9.237, 18.481], [1.81, 4.267, 19.817], [7.191, 1.547, 24.821], [0.198, 9.603, 24.849], [0.196, 1.546, 24.81], [9.694, 0.39, 21.079], [3.698, 8.173, 23.313], [7.191, 6.805, 24.792], [7.896, 0.11, 18.611], [7.125, 8.074, 21.231], [9.518, 9.881, 17.458], [7.495, 4.628, 16.405], [8.938, 6.762, 22.834], [7.2, 9.602, 24.854], [8.935, 9.428, 19.994], [5.376, 1.552, 18.338], [5.504, 6.814, 19.455], [1.945, 5.513, 24.422], [10.436, 4.877, 17.104], [7.191, 2.919, 23.346], [3.768, 2.807, 21.247], [8.898, 7.159, 20.662], [8.943, 5.513, 24.424], [1.957, 7.26, 19.308], [7.82, 1.652, 17.351], [5.449, 0.251, 24.438], [1.95, 1.509, 22.858], [5.506, 5.37, 20.745], [8.946, 9.29, 23.032], [1.949, 0.251, 24.435], [1.888, 10.264, 14.93], [2.288, 9.176, 19.784], [5.463, 8.683, 20.09], [7.117, 2.797, 21.298], [1.757, 10.064, 17.778], [5.838, 8.695, 11.885], [6.51, 2.709, 10.293], [5.349, 8.767, 16.478], [0.246, 7.954, 21.237], [3.829, 0.254, 13.087], [8.932, 6.757, 15.849], [10.022, 7.482, 13.104], [3.502, 0.657, 19.972], [0.173, 1.337, 16.114], [0.888, 5.879, 14.642], [4.215, 10.257, 15.943], [9.896, 9.29, 14.964], [0.991, 7.916, 16.273], [8.321, 4.033, 18.67], [6.198, 8.781, 14.946], [0.464, 10.161, 16.428], [2.613, 5.348, 17.492], [4.547, 5.194, 11.823], [10.316, 7.461, 15.016], [8.81, 5.367, 17.443], [6.381, 0.058, 20.136], [8.413, 1.78, 14.774], [8.704, 6.753, 18.601]]}, "structure_after_r2SCAN": {"cell_angstrom": [10.5, 10.5, 30.0], "elements": "Si O Si Si Si O O Si O O Si O O O O O Si O Si O O O O Si O Si Si O O O O Si O O O Si Si Si O O O Si Si Si Si O Si O O O O O O Si O O Si O O O O O O O O O Si O O Si O O Hf Hf O O O O Hf O Hf O O O O O O O Hf O O O O Hf Hf O O O Hf Hf O O Hf Hf O O O Hf O O O O O O O Hf Hf O Hf O O O O O O O O Hf O Hf O Hf Hf O O Hf O Hf O Hf O Hf Hf O O Ba Ba W O O O O O O O O O O O O W Ba O W W O Ba O", "tags": "000101000001100001110101011000110100001110110110101011000011010011101011212221211122111211212222122122212211221122212211112211121211211221221111111111111111111111111111", "positions_angstrom": [[4.517, 4.554, 6.126], [3.075, 4.313, 6.819], [4.161, 9.939, 6.143], [4.336, 5.233, 10.142], [8.043, 7.101, 6.208], [4.306, 0.627, 10.211], [4.951, 3.144, 5.469], [3.866, 0.668, 8.624], [1.1, 3.578, 8.486], [8.564, 9.489, 8.574], [5.426, 1.963, 6.486], [10.042, 0.446, 10.274], [10.382, 1.975, 12.405], [9.339, 2.092, 8.214], [1.422, 2.11, 6.378], [8.844, 5.83, 5.612], [1.598, 0.598, 6.959], [3.675, 8.318, 11.286], [3.598, 1.022, 11.658], [7.351, 0.116, 10.702], [9.036, 8.365, 6.27], [4.802, 4.011, 14.081], [6.899, 2.22, 7.052], [1.364, 5.207, 13.068], [2.257, 0.732, 8.438], [4.865, 2.872, 15.234], [8.692, 9.985, 10.128], [7.51, 6.721, 7.706], [4.508, 1.939, 7.84], [8.569, 0.456, 6.317], [3.01, 6.155, 9.907], [10.444, 8.394, 11.76], [5.689, 4.797, 7.233], [6.241, 2.084, 15.322], [2.621, 10.382, 5.924], [6.006, 6.187, 8.005], [9.541, 4.578, 6.328], [8.461, 1.982, 6.833], [4.401, 3.781, 9.599], [5.688, 6.094, 9.589], [9.012, 8.618, 11.006], [9.264, 9.726, 7.107], [3.999, 3.925, 12.703], [2.534, 7.269, 11.021], [1.624, 3.633, 6.933], [2.033, 1.073, 11.338], [0.48, 0.712, 11.581], [5.227, 0.574, 5.671], [4.768, 3.579, 16.672], [0.638, 4.596, 6.068], [10.48, 4.627, 12.469], [5.017, 7.252, 7.284], [0.393, 9.83, 12.4], [3.453, 0.252, 14.585], [9.304, 4.631, 7.961], [4.519, 5.859, 5.135], [5.155, 7.275, 5.658], [0.322, 10.137, 7.152], [4.773, 6.975, 16.38], [3.589, 1.827, 15.003], [6.736, 7.377, 5.274], [2.415, 3.968, 13.025], [4.384, 8.617, 5.236], [4.37, 9.854, 7.782], [2.136, 6.404, 12.347], [9.569, 3.51, 10.358], [9.586, 3.373, 11.996], [8.979, 3.137, 5.811], [1.048, 7.909, 10.675], [10.008, 3.449, 8.846], [4.282, 2.453, 12.027], [8.105, 3.207, 12.5], [3.918, 2.692, 23.144], [3.78, 0.623, 17.778], [9.161, 1.281, 22.658], [3.92, 1.32, 24.618], [2.171, 3.81, 22.842], [2.517, 2.041, 18.126], [0.419, 2.695, 23.139], [1.217, 0.017, 20.229], [5.644, 1.673, 20.334], [0.293, 2.438, 21.039], [5.666, 1.281, 22.658], [3.916, 6.58, 24.589], [5.857, 3.549, 19.289], [7.83, 5.202, 20.746], [10.342, 5.205, 20.484], [2.173, 9.067, 22.83], [9.064, 3.591, 20.419], [3.843, 5.374, 20.989], [7.418, 4.14, 24.662], [9.011, 1.337, 19.584], [3.915, 4.138, 24.664], [0.421, 7.95, 23.11], [5.666, 5.288, 24.228], [9.167, 3.807, 22.847], [6.833, 8.78, 17.667], [3.924, 9.376, 24.648], [9.171, 0.025, 24.236], [1.925, 5.776, 20.627], [5.666, 3.808, 22.852], [0.42, 4.14, 24.657], [7.421, 7.946, 23.114], [6.661, 2.95, 17.422], [0.418, 6.58, 24.582], [5.664, 6.535, 22.636], [3.949, 8.374, 20.889], [2.214, 2.107, 20.119], [5.676, 9.064, 22.833], [2.17, 6.54, 22.632], [4.348, 9.03, 18.221], [2.017, 4.052, 19.636], [7.416, 1.322, 24.619], [0.422, 9.378, 24.648], [0.42, 1.321, 24.609], [9.885, 0.202, 20.886], [3.922, 7.947, 23.112], [7.416, 6.58, 24.59], [8.077, -0.097, 18.44], [7.33, 7.836, 21.026], [9.707, 9.689, 17.33], [7.596, 4.47, 16.232], [9.162, 6.536, 22.632], [7.425, 9.377, 24.653], [9.123, 9.225, 19.831], [5.591, 1.333, 18.178], [5.711, 6.585, 19.255], [2.17, 5.288, 24.22], [10.558, 4.638, 16.872], [7.416, 2.694, 23.145], [3.976, 2.565, 21.052], [9.127, 6.943, 20.461], [9.168, 5.288, 24.223], [2.21, 7.033, 19.097], [7.969, 1.421, 17.14], [5.673, 0.026, 24.237], [2.174, 1.284, 22.656], [5.727, 5.174, 20.57], [9.171, 9.065, 22.831], [2.174, 0.026, 24.234], [2.027, 10.1, 14.793], [2.456, 8.956, 19.629], [5.706, 8.451, 19.888], [7.35, 2.576, 21.106], [1.952, 9.882, 17.653], [5.957, 8.506, 12.049], [6.584, 2.64, 10.334], [5.465, 8.547, 16.442], [0.511, 7.746, 21.009], [3.981, 0.11, 12.998], [9.055, 6.608, 15.701], [10.174, 7.403, 13.007], [3.674, 0.412, 19.767], [0.371, 1.196, 16.047], [1.043, 5.783, 14.552], [4.348, 10.079, 15.827], [10.015, 9.179, 14.866], [1.136, 7.79, 16.175], [8.484, 3.837, 18.465], [6.269, 8.677, 14.862], [0.653, 10.013, 16.322], [2.713, 5.054, 17.294], [4.598, 5.126, 11.789], [10.459, 7.36, 14.924], [8.952, 5.182, 17.231], [6.576, -0.157, 19.966], [8.553, 1.44, 14.631], [8.9, 6.546, 18.419]]}, "run_times": ["melt and quench of 2 cells with the learned potential PET-MAD, 64 runs (168 atoms): 2,217 to 6,016 s each on 4 vCPUs (AMD EPYC, Intel Xeon).", "r²SCAN relaxation, 128 runs (168 atoms): 144 to 1,282 s each on 16 vCPUs (AMD EPYC, Intel Xeon).", "HSE06 single point, 4 runs (168 atoms): 447 to 1,241 s each on 16 vCPUs (AMD EPYC, Intel Xeon)."]}